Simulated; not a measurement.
{"formula": "KHo2CuSe4", "space_group": "Cmcm", "property": "orbital make-up of the electronic states", "method": {"name": "r²SCAN+rVV10, with Löwdin's projections of the states", "program": "our DFT code", "known_error": "In our tests on 61 crystals, our DFT code and VASP agreed within 0.05 eV on a centre and 1 point on a share nine times in ten, but another choice of orbitals often changes a share by 10 to 60% of itself, and typically moves a centre by 0.1 eV, or by 0.3 for an early metal's d and 0.7 for a metal's p."}, "notes": ["Our DFT code projects the states on free atoms' orbitals, made orthogonal by Löwdin's method, and our own script averages over energy, so counts and shares are approximate.", "A shell's centre is the mean energy of the middle 80% of its filled states, over all its element's atoms, and its marks are the means around their 10% and 90% points. Its count includes its share of the bonds, so a formally empty shell has one too.", "Energies are from the valence-band top, and states are counted down to −12 eV, or −17 for K 3p, Ho 5d and Se 4p. A shell may have gaps between its marks, so its centre is a mean and needn't be a level. Weight in a distant band can pull a mark far out, and the centre too.", "The shares of the highest filled and the lowest empty state are means over any states that are degenerate with them. Those within 0.3 eV can differ, since a flatter band nearby can outweigh that state.", "The rest of the states lies in shells that aren't named, such as most elements' outer s, or in no orbital, as between the atoms. Most metals' empty p shells aren't projected on, so their neighbours' counts and shares take in part of that weight.", "The d shell of Ho is wide enough to take in part of the neighbours' states, so its weight in the filled states can be too high.", "These states are calculated without spin–orbit coupling, which would split Se 4p.", "The remaining notes are on the crystal's structure and ground state.", "Ho is calculated as trivalent, with its 4f electrons held in the core, so their moment and levels are left out. Its PAW file is pslibrary's, regenerated with an added f projector that was set by agreement with VASP.", "r²SCAN+rVV10 puts Cu's and Ag's filled d levels too high, so such a compound's gap is typically 0.6 to 1.1 eV too narrow, and can close."], "structure": {"cell": {"a": 4.06, "b": 13.796, "c": 14.148}, "sites": [["K", "4c", 0, 0.1125, 0.25], ["Ho", "8f", 0, 0.3655, 0.0647], ["Cu", "4c", 0, 0.8399, 0.25], ["Se", "4a", 0, 0, 0], ["Se", "4c", 0, 0.4369, 0.25], ["Se", "8f", 0, 0.2664, 0.6122]], "relaxed_in": "r²SCAN+rVV10", "starting_structure": "a measured one from the Crystallography Open Database"}, "values": {"filled_shells": {"K 3p": {"electrons_per_atom": 6.0, "centre_eV": -13.73, "lower_mark_eV": -14.0, "upper_mark_eV": -13.1}, "Ho 5d": {"electrons_per_atom": 1.9, "centre_eV": null, "lower_mark_eV": null, "upper_mark_eV": -1.4}, "Cu 3d": {"electrons_per_atom": 9.7, "centre_eV": -1.95, "lower_mark_eV": -3.5, "upper_mark_eV": -0.8}, "Se 4p": {"electrons_per_atom": 4.8, "centre_eV": -2.85, "lower_mark_eV": -4.4, "upper_mark_eV": -1.0}}, "shares_within_0.3_eV_of_the_valence_band_top_percent": {"Se 4p": 55, "Cu 3d": 39, "Ho 5d": 4, "the rest": 2}, "shares_within_0.3_eV_of_the_conduction_band_bottom_percent": {"Ho 5d": 79, "Se 4p": 11, "Cu 3d": 1, "the rest": 8}, "shares_of_the_highest_filled_state_percent": {"Se 4p": 59, "Cu 3d": 37, "Ho 5d": 3, "the rest": 1}, "shares_of_the_lowest_empty_state_percent": {"Ho 5d": 78, "Se 4p": 11, "Cu 3d": 3, "the rest": 8}}, "ground_state": {"method": "r²SCAN+rVV10", "program": "our DFT code", "energy_above_hull_meV_per_atom": 0, "magnetic_order_without_4f_moments": "none"}, "notes_on_the_results": {"notes": ["Part of Ho 5d lies far down, among the s bands, which pull its lower mark down to −11.8 eV, and can pull its centre too, which comes out at −3.81 eV, so neither is given as a value.", "The highest energy at which K 3p holds most of the states is −13.55 eV, with no empty range between that and the next filled states."]}, "run_times": {"this_property": ["Our DFT code, r²SCAN+rVV10 single point with density of states (16 atoms, 147 k-points, 784-point k-mesh for the density of states): 68 s on 16 vCPUs (AMD EPYC)."]}}